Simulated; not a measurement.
{"series": "The resistivity of S paired with a vacancy or a displaced atom in conductors for wiring", "what_changes": "the conductor, and the pair", "about": "These values are gathered from the members' own records, and the series may have further members that aren't given here. A pair of members is compared in the methods that have both. The methods disagree on it if two put it in opposite orders, each by more than any stated margin, and it's otherwise too close to tell if one is within that margin. Signs are counted likewise. A percentage is null where the mean size is within the margin. Agreement between methods doesn't show that they're right.", "quantities": [{"quantity": "the added resistivity in the dilute limit, in µΩ·cm per at.%, as a mean over directions", "methods_and_checks": ["The cold residual resistivity of a lone relaxed defect, by plane-wave PAW DFT, with no spin–orbit coupling. This method passed its lab check on elemental metals. The main method differed from the measured residual resistivities of 67 solutes and vacancies, in 12 elemental metals, by 30% on average, where our limit for passing is 35%. The 6 vacancies were off by a factor of 1.6 on average (5 too high), and the 12 solutes in cobalt by a factor of 1.6 on average (11 too low). The worst was a magnetic solute, too low by a factor of 4.9 in r²SCAN, but within a quarter in three other functionals. The main method differed from 6 less certain values, among them Ru's only two, by a factor of 2.3 on average. We found no measurement for Rh, Ir or a compound."], "members": [{"member": "CuAl2: S at a vacancy of Al, near Al on the Cu site", "r²SCAN": 13.5, "PBEsol": 12.2, "RPBE": 11.8, "LAK": 13.9}, {"member": "RuAl: S on one of Al's sites, near Al on the Ru site", "note": "Its r²SCAN energy of formation is about 0.3 eV lower than in the small cell, and so may not have converged.", "r²SCAN": 10.8, "PBEsol": 10.8, "RPBE": 11.0, "LAK": 10.9}, {"member": "TiSi2: S on one of Si's sites, near Si on the Ti site", "r²SCAN": 30.9, "PBEsol": 30.8, "RPBE": 31.5, "LAK": 30.3}], "agreement": {"margin": 0.1, "all methods": {"on_each_member's_sign": {"agree": 3, "disagree": 0}, "on_each_pair's_order": {"agree": 3, "disagree": 0}}, "PBEsol against r²SCAN": {"on_each_member's_sign": {"agree": 3, "disagree": 0}, "on_each_pair's_order": {"agree": 3, "disagree": 0}, "mean_difference": -0.467, "mean_absolute_difference_as_percent_of_the_mean_size": 2.5, "mean_absolute_difference_in_changes_between_members_as_percent_of_their_mean_size": 6.5}, "RPBE against r²SCAN": {"on_each_member's_sign": {"agree": 3, "disagree": 0}, "on_each_pair's_order": {"agree": 3, "disagree": 0}, "mean_difference": -0.3, "mean_absolute_difference_as_percent_of_the_mean_size": 4.5, "mean_absolute_difference_in_changes_between_members_as_percent_of_their_mean_size": 11.4}, "LAK against r²SCAN": {"on_each_member's_sign": {"agree": 3, "disagree": 0}, "on_each_pair's_order": {"agree": 3, "disagree": 0}, "mean_difference": -0.0333, "mean_absolute_difference_as_percent_of_the_mean_size": 2.0, "mean_absolute_difference_in_changes_between_members_as_percent_of_their_mean_size": 5.0}}}]}